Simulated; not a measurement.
{"formula": "BaBi6O4(PO4)4", "space_group": "P-1", "property": "dielectric response", "method": {"name": "r²SCAN perturbation theory, at 0 K", "program": "dft", "known_error": "In our tests of r²SCAN on salts of Pb or Bi, without spin–orbit coupling, the static permittivity was typically 17% from the measured one and up to 68% (12 crystals), and no electronic permittivity under 10 was compared with a measurement."}, "notes": ["The indices and the reflectance, at normal incidence, hold well below the gap and above the vibrations, and the polarisability is by Clausius and Mossotti's relation. A single permittivity is a mean over directions, and the single index and the reflectance follow from the mean electronic permittivity. The principal indices are listed lowest first, and the birefringence is their spread.", "Tensors have x along a and y in the plane of a and b, and a Born tensor is that of the atom at its site's listed position, with a row for each direction of the field. An element's sites are numbered in the structure's order.", "The listed frequencies are harmonic, at Γ and transverse, with each degenerate set given once. Stability away from Γ wasn't calculated.", "The remaining notes are on the crystal's structure and ground state.", "With spin–orbit coupling a gap in r²SCAN is usually too narrow, so it needn't be nearer the real one than the gap without."], "structure": {"cell": {"a": 7.075, "b": 7.676, "c": 9.205, "alpha": 107.59, "beta": 92.55, "gamma": 111.82}, "sites": [["Ba", "1a", 0, 0, 0], ["Bi", "2i", 0.2011, 0.6923, 0.6705], ["Bi", "2i", 0.3268, 0.1181, 0.5082], ["Bi", "2i", 0.4378, 0.7902, 0.0833], ["P", "2i", 0.0441, 0.2714, 0.7541], ["P", "2i", 0.3533, 0.408, 0.2632], ["O", "2i", 0.041, 0.7796, 0.4182], ["O", "2i", 0.1332, 0.8209, 0.1644], ["O", "2i", 0.1386, 0.2836, 0.2879], ["O", "2i", 0.1507, 0.5006, 0.8328], ["O", "2i", 0.1985, 0.1718, 0.7582], ["O", "2i", 0.3304, 0.902, 0.8994], ["O", "2i", 0.3634, 0.3384, 0.0897], ["O", "2i", 0.3925, 0.6314, 0.3204], ["O", "2i", 0.4411, 0.9676, 0.6326], ["O", "2i", 0.4828, 0.6243, 0.6434]], "relaxed_in": "r²SCAN", "starting_structure": "a measured one from the Crystallography Open Database"}, "values": {"static_permittivity": 38.0, "electronic_permittivity": 4.15, "ionic_permittivity": 33.9, "refractive_index": 2.04, "principal_refractive_indices": [1.999, 2.053, 2.059], "birefringence": 0.06, "reflectance_below_the_gap": 0.117, "electronic_polarisability_Å3_per_formula_unit": 53.2, "static_permittivity_tensor": [[26.0, 5.1, -4.9], [5.1, 20.8, -4.3], [-4.9, -4.3, 67.3]], "electronic_permittivity_tensor": [[4.09, 0.12, -0.02], [0.12, 4.14, 0], [-0.02, 0, 4.22]], "born_charges_e": [{"site": "Ba", "mean": 2.79, "tensor": [[2.86, 0.16, 0.13], [0.03, 2.66, -0.03], [0.08, -0.16, 2.87]]}, {"site": "Bi1", "mean": 4.35, "tensor": [[4.69, 0.32, 0.07], [0.39, 4.53, -0.43], [-0.11, -0.44, 3.84]]}, {"site": "Bi2", "mean": 4.36, "tensor": [[4.4, 0.18, -0.43], [0.29, 4.26, -0.03], [-0.18, 0.03, 4.4]]}, {"site": "Bi3", "mean": 4.68, "tensor": [[4.46, -0.12, -0.16], [0.08, 4.05, -0.34], [-0.09, -0.18, 5.52]]}, {"site": "P1", "mean": 4.04, "tensor": [[4.32, 0.29, -0.02], [0.22, 4.42, 0.86], [-0.37, 0.01, 3.39]]}, {"site": "P2", "mean": 4.09, "tensor": [[3.76, 0.54, 0.01], [-0.65, 4.57, 0.23], [-0.09, 0.33, 3.93]]}, {"site": "O1", "mean": -2.23, "tensor": [[-1.93, -0.39, -0.72], [-0.28, -2.18, -0.38], [-0.65, -0.23, -2.58]]}, {"site": "O2", "mean": -2.23, "tensor": [[-3.1, -0.7, 0.75], [-0.67, -1.78, 0.52], [0.85, 0.59, -1.82]]}, {"site": "O3", "mean": -2.22, "tensor": [[-3.29, -0.85, 0.25], [-0.52, -1.78, -0.02], [0.22, 0.01, -1.6]]}, {"site": "O4", "mean": -2.24, "tensor": [[-1.17, -0.31, -0.28], [-0.14, -3.62, -0.49], [-0.25, -0.34, -1.94]]}, {"site": "O5", "mean": -2.28, "tensor": [[-3.29, 0.57, 0.45], [0.59, -1.54, 0.14], [0.23, 0.27, -2.02]]}, {"site": "O6", "mean": -2.4, "tensor": [[-1.47, -0.14, -0.49], [-0.17, -2.64, -0.13], [-0.68, 0.01, -3.1]]}, {"site": "O7", "mean": -2.15, "tensor": [[-1.87, -0.12, 0.91], [0.18, -1.55, -0.3], [0.89, -0.27, -3.03]]}, {"site": "O8", "mean": -2.3, "tensor": [[-1.31, -0.03, -0.23], [0.02, -3.35, -0.76], [-0.22, -0.68, -2.23]]}, {"site": "O9", "mean": -2.6, "tensor": [[-2.38, 0.14, 0.31], [-0.07, -2.73, 0.6], [0.65, 0.52, -2.7]]}, {"site": "O10", "mean": -2.25, "tensor": [[-3.27, 0.55, -0.5], [0.72, -1.98, 0.56], [-0.25, 0.45, -1.5]]}], "infrared_active_frequencies_cm-1": [46, 65, 67, 79, 80, 93, 98, 109, 117, 123, 129, 138, 147, 157, 174, 178, 187, 205, 217, 239, 254, 286, 298, 349, 378, 400, 415, 438, 452, 474, 513, 525, 545, 549, 554, 579, 588, 927, 957, 967, 980, 986, 1001, 1030, 1035], "permittivity_that_each_adds": [14.5, 0.67, 1.71, 0.8, 1.69, 0.74, 3.24, 1.82, 0.92, 1.31, 0.75, 0.4, 0.37, 0.25, 0.71, 0.73, 0.4, 0.09, 0.08, 0.11, 0.17, 0.25, 0.41, 0.21, 0.05, 0.07, 0.12, 0.04, 0.14, 0.17, 0.1, 0.09, 0.04, 0.01, 0.04, 0.06, 0.01, 0.0, 0.03, 0.01, 0.18, 0.15, 0.04, 0.17, 0.04], "other_optical_frequencies_cm-1": [36, 58, 68, 78, 91, 92, 97, 116, 126, 132, 135, 144, 151, 158, 170, 191, 192, 207, 221, 246, 270, 312, 332, 381, 389, 394, 415, 434, 460, 514, 527, 545, 551, 561, 575, 586, 603, 928, 956, 964, 976, 985, 999, 1025, 1052], "highest_polar_longitudinal_frequency_cm-1": 1115}, "ground_state": {"method": "r²SCAN", "program": "dft", "energy_above_hull_meV_per_atom": 0, "magnetic_order": "none"}, "notes_on_the_results": {"notes": ["Of the 33.9 that the ions add to the mean permittivity, 14.5 comes from the vibration at 46 cm⁻¹ (kinetic energy 66% Bi and 21% O) and 3.24 from that at 98 cm⁻¹ (45% O, 29% Bi and 16% Ba). The polar vibrations' mean frequency, weighted by what each adds and taken over inverse squares, is 63 cm⁻¹.", "The lowest optical vibration's kinetic energy is 95% Bi, and the highest one's 58% O and 42% P.", "The structure's symmetry forbids piezoelectricity.", "The remaining notes are on the crystal's structure and ground state.", "Without spin–orbit coupling, a wide gap in r²SCAN of an oxide of Bi is typically within about 10% of the measured edge of absorption."]}, "run_times": {"this_property": ["r²SCAN DFPT Γ-point phonons, permittivity and Born charges with their ground state (31 atoms, 24 k-points, further k-points of its own for the field's response): 1.9 min on 16 vCPUs (AMD EPYC)."]}}